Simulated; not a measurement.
{"formula": "La4AgZn3", "space_group": "P4/mmm", "property": "magnetic ground state among collinear orders", "method": {"name": "r²SCAN", "program": "dft", "known_error": "On metals with no moment on V to Ni or in an f shell in our tests, it told rightly whether a magnet has a net moment or is an antiferromagnet in 4 of 7, gave moments to 7 of 18 that have no magnetic order, and made weak magnets' moments several times too large. Its competing phases and elements may have used any of our builds. Put on one zero, their energies agreed within 0.13 meV per atom in nine of ten, but about one magnetic run in fifty ended in another state."}, "notes": ["The moments are spins alone, and a site's is that within a sphere whose radius is about 0.4 of its atom's shortest bond.", "A label such as La1 counts that element's sites, in the structure's order."], "caution": "Some of these results are doubtful; see the notes after them.", "structure": {"cell": {"a": 3.77, "c": 15.061}, "sites": [["La", "2g", 0, 0, 0.1306], ["La", "2g", 0, 0, 0.3764], ["Ag", "1c", 0.5, 0.5, 0], ["Zn", "1d", 0.5, 0.5, 0.5], ["Zn", "2h", 0.5, 0.5, 0.2537]], "relaxed_in": "r²SCAN", "starting_structure": "a calculated one from the Alexandria database"}, "values": {"magnetic_order": "ferromagnetic", "kind_of_order_is_decided_in_this_method": false, "net_moment_μB_per_formula_unit": 0.38, "magnetisation_T": 0.021, "site_moments_μB": {"La1": 0.08}, "spin_polarisation_at_fermi_level_percent": -2, "list_of_orders": [{"order": "parallel spins", "energy_meV_per_magnetic_atom": 0}, {"order": "no moments", "energy_meV_per_magnetic_atom": 1.8}]}, "ground_state": {"method": "r²SCAN", "program": "dft", "energy_above_hull_meV_per_atom": 0}, "notes_on_the_results": {"notes": ["By their coarse meshes of k-points, the list's energies can be several meV off.", "The polarisation is averaged over about 0.1 eV, and is negative since it favours the minority spin.", "The magnetic order is undecided, since the lowest states are too close to rank with confidence. One of them has no moments, and the values are for another. DFT often gives a metal weak moments that the real one lacks, so this one's may not be real.", "No state is clearly lower than this one, of those found from seven collinear starts. The list's distances and energies, per magnetic atom, are from rougher runs with fewer k-points, on the structure relaxed from parallel spins. With the two compared states relaxed and with the full k-points, the best other state lies 1.0 meV per magnetic atom higher. One rougher run, whose opposed spins are slight within the atomic spheres, ended 1.1 meV per magnetic atom above parallel spins, and isn't counted among the other states. The atoms that count as magnetic here are half of the La."]}}